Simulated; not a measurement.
{"formula": "BaLaBr5", "space_group": "C2/c", "property": "Bader charges", "method": {"name": "r²SCAN+rVV10, with Bader's analysis of the density", "program": "our DFT code", "known_error": "In our tests on over 100 crystals, our DFT code's and VASP's mean charges of an element differed by 0.01 e in the median, and by about 0.3 e at most, in perchlorates, where our DFT code's match a calculation with all the electrons."}, "notes": ["A Bader charge is not an oxidation state: in a salt it's usually smaller, and in an alloy it also counts how the atoms share the space.", "Our own script averages the atoms' charges, and gives any maximum of the density on a bond between two like atoms of a non-metal or metalloid to those atoms.", "The remaining notes are on the crystal's structure and ground state.", "The gap of a halide in r²SCAN+rVV10 is typically 25 to 35% too narrow, by our tests."], "values": {"mean_charges_e": {"Ba": 1.6, "La": 2.02, "Br": -0.73}, "mean_basin_volumes_Å3": {"Ba": 27.9, "La": 20.9, "Br": 34.6}}, "structure": {"cell": {"a": 5.898, "b": 20.629, "c": 7.306, "beta": 93.13}, "sites": [["Ba", "4e", 0, 0.174, 0.25], ["La", "4e", 0, 0.4209, 0.25], ["Br", "4e", 0, 0.8683, 0.25], ["Br", "8f", 0.0053, 0.3066, 0.991], ["Br", "8f", 0.25, 0.4645, 0.6047]], "relaxed_in": "r²SCAN+rVV10", "starting_structure": "a calculated one from the Alexandria database"}, "ground_state": {"method": "r²SCAN+rVV10", "program": "our DFT code", "energy_above_hull_meV_per_atom": 13, "magnetic_order": "none"}, "run_times": {"this_property": ["Our DFT code, r²SCAN+rVV10 single point with Bader charges (14 atoms, 108 k-points): 32 s on 16 vCPUs (Intel Xeon)."]}}